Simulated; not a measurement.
{"formula": "Ti2Fe2Ni2GaAl", "space_group": "P-4m2", "property": "Bader charges", "method": {"name": "r²SCAN, with Bader's analysis of the density", "program": "our DFT code", "known_error": "In our tests on over 100 crystals, our DFT code's and VASP's mean charges of an element differed by 0.01 e in the median, and by about 0.3 e at most, in perchlorates, where our DFT code's match a calculation with all the electrons."}, "notes": ["A Bader charge is not an oxidation state: in a salt it's usually smaller, and in an alloy it also counts how the atoms share the space.", "Our own script averages the atoms' charges, and gives any maximum of the density on a bond between two like atoms of a non-metal or metalloid to those atoms.", "Electrons between the atoms, as in an electride, count as an atom's unless the density has a maximum there.", "The remaining notes are on the crystal's structure and ground state.", "r²SCAN puts the magnetic metals Cr, Fe and Co too low in energy beside many of their compounds, so one that has been made can seem unstable, most of all where that element is among its competing phases.", "r²SCAN can give a metal moments that are too large, or that the real one lacks, and can choose the wrong order."], "structure": {"cell": {"a": 4.139, "c": 5.84}, "sites": [["Ti", "1a", 0, 0, 0], ["Ti", "1c", 0.5, 0.5, 0.5], ["Fe", "2g", 0, 0.5, 0.2501], ["Ni", "2g", 0, 0.5, 0.7479], ["Ga", "1b", 0.5, 0.5, 0], ["Al", "1d", 0, 0, 0.5]], "relaxed_in": "r²SCAN", "starting_structure": "a calculated one from the Open Quantum Materials Database"}, "values": {"mean_charges_e": {"Ti": 1.34, "Fe": -0.89, "Ni": -1.18, "Ga": -0.11, "Al": 1.56}, "mean_basin_volumes_Å3": {"Ti": 9.4, "Fe": 15.0, "Ni": 15.4, "Ga": 13.5, "Al": 7.0}}, "ground_state": {"method": "r²SCAN", "program": "our DFT code", "energy_above_hull_meV_per_atom": 27, "magnetic_order": "antiferromagnetic"}, "run_times": {"this_property": ["Our DFT code, r²SCAN single point with Bader charges (8 atoms, 864 k-points, spin-polarised): 35 s on 16 vCPUs (AMD EPYC)."]}}